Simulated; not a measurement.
{"formula": "Ba2HfS4", "space_group": "Pnma", "property": "band gap", "method": {"name": "HSE06, without phonons or spin–orbit coupling, but for the values that name the coupling", "program": "dft", "known_error": "In our tests on 150 semiconductors to which it gave 1 to 4 eV, HSE06 missed the measured gap by 0.3 eV on average, and was up to about 1 eV too narrow in ionic ones."}, "notes": ["The change that spin–orbit coupling makes to the gap is from HSE06 made self-consistent with it."], "structure": {"cell": {"a": 9.15, "b": 7.03, "c": 12.709}, "sites": [["Ba", "4c", 0.0218, 0.25, 0.1795], ["Ba", "4c", 0.375, 0.25, 0.931], ["Hf", "4c", 0.2807, 0.25, 0.5729], ["S", "4c", 0.0386, 0.25, 0.9162], ["S", "4c", 0.1886, 0.25, 0.3993], ["S", "8d", 0.1691, 0.5136, 0.652]], "relaxed_in": "r²SCAN+rVV10", "starting_structure": "a guess, made by putting other elements into another crystal's structure, and relaxing or resizing it with learned potentials"}, "values": {"band_gap_eV": 3.35, "gap_type": "direct", "valence_top_at": "Γ", "conduction_bottom_at": "Γ", "least_direct_gap_eV": 3.35, "band_gap_with_spin_orbit_eV": 3.35, "least_direct_gap_with_spin_orbit_eV": 3.35}, "ground_state": {"method": "r²SCAN+rVV10", "program": "dft", "energy_above_hull_meV_per_atom": 102, "band_gap_eV": 2.82, "band_gap_with_spin_orbit_eV": 2.82, "magnetic_order": "none"}, "notes_on_the_results": {"notes": ["The remaining notes are on the crystal's structure and ground state.", "Another structure of this formula, one from the Materials Project in space group I4/mmm, lies 100 meV per atom below the crystal."]}, "run_times": {"this_property": ["HSE06 single point with band energies (28 atoms, 12 k-points, bands at 7 k-points): 52 s on 32 vCPUs (Intel Xeon).", "HSE06 single point (28 atoms, 8 k-points): 32 s on 32 vCPUs (Intel Xeon).", "HSE06+SOC single point (28 atoms, 8 k-points): 3.4 min on 32 vCPUs (Intel Xeon).", "Together these used 2.6 vCPU-hours."]}}